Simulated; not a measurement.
{"formula": "CaTa4O11", "space_group": "P6_322", "property": "an insulator's quasiparticle gap, as photoemission measures it", "method": {"name": "G₀W₀, starting from the crystal as relaxed in r²SCAN", "program": "dft", "settings": {"start": "r²SCAN"}, "as_run": ["G₀W₀ from r²SCAN, by the DFT code, on the structure that r²SCAN relaxed in the DFT code, with the screening's full dependence on frequency and without spin–orbit coupling or phonons."], "by_quantity": ["band gap, least direct gap: G₀W₀ from r²SCAN"], "in_general": "One step of many-body perturbation theory corrects a starting functional's band edges for screened exchange and correlation. Excitons, phonons and spin–orbit coupling, which usually lower absorption edges, are left out. Started from r²SCAN it averaged 0.1 eV above 24 simple solids' measured gaps, and started from HSE06 0.3, scattering by 0.2. From r²SCAN, shallow filled d levels left gaps too narrow, by 1.4 eV in CuCl and 0.5 in ZnO, probably partly because our basis is incomplete. The DFT code calculates the quasiparticle levels. Our own scripts extrapolate them in plane waves and k-points, interpolate the corrections onto the crystal's denser bands, and for heavy atoms may estimate spin–orbit coupling from its effect in r²SCAN."}, "notes": ["G₀W₀ from r²SCAN, by the DFT code, on the structure that r²SCAN relaxed in the DFT code, with the screening's full dependence on frequency and without spin–orbit coupling or phonons."], "structure": {"cell": {"a": 6.222, "c": 12.287}, "sites": [["Ca", "2c", "1/3", "2/3", 0.25], ["Ta", "2d", "1/3", "2/3", 0.75], ["Ta", "6g", 0.6414, 0, 0], ["O", "4f", "1/3", "2/3", 0.034], ["O", "6g", 0.2457, 0, 0], ["O", "12i", 0.0545, 0.4343, 0.6557]], "relaxed_in": "r²SCAN", "starting_structure": "a measured one from the Crystallography Open Database"}, "values": {"band_gap_by_G₀W₀_from_r²SCAN_in_eV": 5.47, "least_direct_gap_by_G₀W₀_from_r²SCAN_in_eV": 5.57, "excess_of_the_least_direct_gap_over_the_band_gap_by_G₀W₀_from_r²SCAN_in_eV": 0.1}, "notes_on_the_results": {"notes": ["Band gap by G₀W₀: 5.47 eV, indirect, from A to a point near k = (0.32, 0.32, 0.2). The least direct gap is 5.57 eV, at a point near k = (0, 0, 0.25). Here k is in the reciprocal axes of the conventional cell.", "In r²SCAN, G₀W₀'s two edge states lie 4.09 eV apart. With bare exact exchange in place of r²SCAN's exchange and correlation they would lie 14.0 eV apart, so screening takes back 8.6 eV. The quasiparticles' weights Z are 0.77 at the top and 0.80 at the bottom.", "Convergence: 18 k-points, with the screening and the empty bands cut off at 100 eV, give an unconverged 5.10 eV. Extrapolating the mesh, from 4 and 18 points, changes that by −0.01 eV. Extrapolating the basis, by runs with harder PAW files and cutoffs of up to 260 eV on a coarser mesh, and by a remainder that is fitted to higher cutoffs in small cells, changes it by +0.38 eV. The numerical error is about ±0.08 eV, mostly from the basis.", "Spin–orbit coupling narrows r²SCAN's gap by 0.21 eV, and with its effect on each edge G₀W₀ would give about 5.26 eV."], "on_the_method": {"caveats": ["The numerical error is about ±0.08 eV, mostly from the basis."], "uncertainty_of_the_calculation": {"band gap": "0.08 eV"}}}, "run_times": {"this_calculation": ["G₀W₀@r²SCAN quasiparticle energies with their ground state, 2 runs (32 atoms, 4 k-points): 39 s (1,063 bands, 100 eV screening cutoff) and 66 s (1,190 bands, 105 eV screening cutoff) on 4 vCPUs.", "G₀W₀@r²SCAN quasiparticle energies with their ground state, 2 runs (32 atoms): 65 s (4 k-points, 2,166 bands, 165 eV screening cutoff) and 2.3 min (18 k-points, 1,063 bands, 100 eV screening cutoff) on 16 vCPUs (AMD EPYC).", "G₀W₀@r²SCAN quasiparticle energies with their ground state (32 atoms, 4 k-points, 4,105 bands, 260 eV screening cutoff): 3.1 min on 60 vCPUs (Intel Xeon).", "r²SCAN single point with band energies, 2 runs (32 atoms, 32 k-points): 24 s (bands at 4 k-points) and 33 s (bands at 2 k-points) on 4 vCPUs.", "r²SCAN+SOC single point with band energies (32 atoms, 32 k-points, with a search for the band edges over many further k-points): 40 s on 16 vCPUs (AMD EPYC).", "Together these used 4.4 vCPU-hours."]}}